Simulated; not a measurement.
{"formula": "EuNi2V2O8", "space_group": "R-3", "property": "orbital make-up of the electronic states", "method": {"name": "r²SCAN+U (U = 2.4 eV on Ni and 1 eV on V), with Löwdin's projections of the states", "program": "our DFT code", "known_error": "In our tests on eleven compounds of Cr to Ni, VASP's U, which acts on other orbitals than our DFT code's, gave the d states 1 to 9 points more of the valence edge, in one made the lowest empty state another band's, and moved the d states' centre up by up to 0.4 eV and the anion's p down by up to 0.6 in the five where those were compared, while another choice of orbitals often changes a share by 10 to 60% of itself."}, "notes": ["Our DFT code projects the states on free atoms' orbitals, made orthogonal by Löwdin's method, and our own script averages over energy, so counts and shares are approximate.", "A shell's centre is the mean energy of the middle 80% of its filled states, over all its element's atoms, and its marks are the means around their 10% and 90% points. Its count includes its share of the bonds, so a formally empty shell has one too.", "What a shell has below the lowest energy that is counted, as in the 2s bands of N, O and F, is left out, so its count can be short.", "Energies are from the valence-band top, and states are counted down to −12 eV. A shell may have gaps between its marks, so its centre is a mean and needn't be a level. Weight in a distant band can pull a mark far out, and the centre too.", "The U lowers the filled states of the shell that it acts on and raises the empty ones, so these figures depend on its size.", "The shares of the highest filled and the lowest empty state are means over any states that are degenerate with them. Those within 0.3 eV can differ, since a flatter band nearby can outweigh that state.", "The rest of the states lies in shells that aren't named, such as most elements' outer s, or in no orbital, as between the atoms. Most metals' empty p shells aren't projected on, so their neighbours' counts and shares take in part of that weight.", "The d shell of Eu is wide enough to take in part of the neighbours' states, so its weight in the filled states can be too high.", "These states are calculated without spin–orbit coupling, which would split Eu 4f.", "The remaining notes are on the crystal's structure and ground state.", "r²SCAN can make the volume of a compound of divalent Eu 5% too small.", "r²SCAN puts europium's filled 4f states too high, so the real gap may be much wider than r²SCAN's.", "r²SCAN+U can choose the wrong magnetic order, or give one to a crystal that really has none."], "caution": "The crystal's structure or ground state is in some doubt; see the notes after the results.", "structure": {"cell": {"a": 4.989, "c": 21.195}, "sites": [["Eu", "3a", 0, 0, 0], ["Ni", "6c", 0, 0, 0.1711], ["V", "6c", 0, 0, 0.4196], ["O", "6c", 0, 0, 0.3414], ["O", "18f", 0.009, 0.3243, 0.1103]], "relaxed_in": "r²SCAN+U (U = 2.4 eV on Ni and 1 eV on V)", "starting_structure": "a calculated one from the Open Quantum Materials Database"}, "values": {"filled_shells": {"Eu 5d": {"electrons_per_atom": 0.7, "centre_eV": -5.59, "lower_mark_eV": -7.5, "upper_mark_eV": -3.8}, "Eu 4f": {"electrons_per_atom": 6.9, "centre_eV": -0.08, "lower_mark_eV": -0.1, "upper_mark_eV": 0.0}, "Ni 3d": {"electrons_per_atom": 8.2, "centre_eV": -5.3, "lower_mark_eV": -8.0, "upper_mark_eV": -3.6}, "V 3d": {"electrons_per_atom": 2.9, "centre_eV": -6.29, "lower_mark_eV": -7.9, "upper_mark_eV": -4.3}, "O 2p": {"electrons_per_atom": 4.9, "centre_eV": -5.57, "lower_mark_eV": -7.8, "upper_mark_eV": -3.6}}, "shares_within_0.3_eV_of_the_valence_band_top_percent": {"Eu 4f": 97, "V 3d": 1, "O 2p": 1}, "shares_within_0.3_eV_of_the_conduction_band_bottom_percent": {"V 3d": 57, "Ni 3d": 22, "O 2p": 12, "Eu 4f": 3, "Eu 5d": 1, "the rest": 5}, "shares_of_the_highest_filled_state_percent": {"Eu 4f": 95, "O 2p": 2, "V 3d": 2, "Ni 3d": 1}, "shares_of_the_lowest_empty_state_percent": {"V 3d": 56, "Ni 3d": 17, "Eu 4f": 10, "O 2p": 9, "Eu 5d": 1, "the rest": 6}, "other_spins_edge_below_the_valence_band_top_eV": 2.93, "other_spins_edge_above_the_conduction_band_bottom_eV": 0.07, "top_and_bottom_have_opposite_spins": false}, "ground_state": {"method": "r²SCAN+U", "program": "our DFT code", "energy_above_hull_meV_per_atom": 56, "magnetic_order": "ferrimagnetic", "kind_of_order_is_decided_in_this_method": false}, "notes_on_the_results": {"notes": ["The remaining notes are on the crystal's structure and ground state.", "The magnetic order is undecided, since the lowest states are too close to rank with confidence.", "The electrons with a U may settle in several states, and this is the lowest that a search found in this cell."]}, "run_times": {"this_property": ["Our DFT code, r²SCAN+U single point with density of states (13 atoms, 196 k-points, 1,352-point k-mesh for the density of states, spin-polarised): 8.7 min on 16 vCPUs (Intel Xeon)."]}}